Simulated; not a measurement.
{"formula": "LiGaHfCl6", "space_group": "P-31c", "property": "relaxed structure and formation energy", "method": {"name": "r²SCAN+rVV10", "program": "dft"}, "notes": ["A learned potential took the relaxation's first steps, and DFT finished it. No distortion of lower symmetry was looked for, except any that an order of spins or orbitals brings, so the crystal may be unstable against one.", "The values with spin–orbit coupling rest on a further run, with no atom moved. All the others leave it out.", "The hull is built from a list of measured and predicted phases of these elements, in the same method. Most of those were relaxed by a learned potential and then loosely by DFT, which in a few left the potential's cell as it was.", "In our tests the cohesive energies of 22 transition metals missed by 0.4 eV per atom on average, and a compound carries its elements' errors in proportion.", "The formation energy is relative to bcc Li, α-Ga, hcp Hf and Cl₂ molecules.", "Our list of phases has no other structure of this formula, so none was compared.", "The gap of a halide in r²SCAN+rVV10 is typically 25 to 35% too narrow, by our tests."], "structure": {"cell": {"a": 6.479, "c": 12.593}, "sites": [["Li", "2c", "1/3", "2/3", 0.25], ["Ga", "2b", 0, 0, 0], ["Hf", "2d", "2/3", "1/3", 0.25], ["Cl", "12i", 0.01, 0.3735, 0.6374]], "relaxed_in": "r²SCAN+rVV10", "before_relaxation": {"source": "a calculated one from the Alexandria database", "space_group": "P-31c", "cell": {"a": 6.592, "c": 13.11}, "sites": [["Li", "2c", "1/3", "2/3", 0.25], ["Ga", "2b", 0, 0, 0], ["Hf", "2d", "2/3", "1/3", 0.25], ["Cl", "12i", 0.0149, 0.3749, 0.6417]]}}, "values": {"formation_energy_eV_per_atom": -1.865, "energy_above_hull_meV_per_atom": 37, "cohesive_energy_eV_per_atom": 4.0, "band_gap_eV": 2.84, "gap_is_direct": false, "least_direct_gap_eV": 3.11, "density_g_per_cm3": 3.39, "volume_Å3_per_atom": 25.43, "magnetic_order": "none", "formation_energy_with_spin_orbit_eV_per_atom": -1.864, "band_gap_with_spin_orbit_eV": 2.8, "least_direct_gap_with_spin_orbit_eV": 3.05, "dimensions_of_bonding": 3, "is_polar": false, "nearest_neighbours_Å": {"Hf–Cl": 2.46, "Li–Cl": 2.54, "Ga–Cl": 2.95}, "neighbours": {"Li": "6 Cl at 2.54 Å [LiCl₆ octahedron, angles 81 to 96°]", "Ga": "6 Cl at 2.95 Å [GaCl₆ octahedron]", "Hf": "6 Cl at 2.46 Å [HfCl₆ octahedron, angles 85 to 96°]", "Cl": "1 Hf at 2.46 Å, 1 Li at 2.54 Å and 1 Ga at 2.95 Å"}, "shortest_distances_of_other_pairs_Å": {"Li–Hf": 3.74}, "lowest_mixture_of_other_formulas": [{"formula": "Li2HfCl6", "space_group": "P-31c", "share_of_atoms": 0.5, "formation_energy_eV_per_atom": -2.18, "structure_is_by_analogy": true}, {"formula": "HfCl4", "space_group": "P2/c", "share_of_atoms": 0.278, "formation_energy_eV_per_atom": -2.168, "structure_is_from": "the Materials Project"}, {"formula": "GaCl2", "space_group": "C2/m", "share_of_atoms": 0.167, "formation_energy_eV_per_atom": -1.258, "structure_is_by_analogy": true}, {"formula": "Ga", "share_of_atoms": 0.056}], "energy_above_that_mixture_meV_per_atom": 37}, "notes_on_the_results": {"notes": ["Through its 6 Cl, Li shares edges with 3 Hf, and corners with 6 Ga. Through its 6 Cl, Ga shares corners with 6 Li and 6 Hf. Through its 6 Cl, Hf shares edges with 3 Li, and corners with 6 Ga.", "The GaCl₂ in the mixture lies 30 meV per atom below a measured form, which is in space group Pnna (COD 2107309).", "No moments survive from a start with parallel spins.", "The band gap is indirect, from Γ to M. The least direct gap lies at Γ."], "on_the_method": {"known_error": "On compounds with a large volume per atom in our tests, it missed measured formation enthalpies by 0.06 eV per atom and volumes by 1.7% on average. Its competing phases and elements may have used any of our builds. Put on one zero, their energies agreed within 0.13 meV per atom in nine of ten, but about one magnetic run in fifty ended in another state."}}, "run_times": {"relaxation_and_ground_state": ["The learned potential PET-MAD, first guess at the structure, which DFT may not use (18 atoms): 11 s on 4 vCPUs (AMD EPYC).", "r²SCAN+rVV10 single point, 2 runs (18 atoms): 9 s (18 k-points) and 27 s (32 k-points, spin-polarised) on 4 vCPUs (Intel Xeon).", "r²SCAN+rVV10 relaxation, 2 runs (18 atoms): 12 s (108 k-points, 2 steps) and 15 s (32 k-points, 7 steps) on 16 vCPUs (Intel Xeon).", "r²SCAN+rVV10 single point with band energies, 2 runs (18 atoms, 32 k-points): 8 s (bands at 16 k-points) and 13 s (bands at 30 k-points) on 16 vCPUs (Intel Xeon).", "r²SCAN+rVV10+SOC single point with band energies (18 atoms, 18 k-points, bands at 10 k-points): 14 s on 16 vCPUs (Intel Xeon).", "Together these used 20 vCPU-minutes."]}}